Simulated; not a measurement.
{"series": "Guests making the same hops into vacancies of amorphous TiN, in which only the guest changes", "guest": "Ga", "host": "amorphous TiN", "what": "One Ga atom on a site of Ti, hopping into a vacancy of that site's element beside it. A real glass needn't diffuse by vacancies, which can close up, above all when it's warm.", "method": "Plane-wave PAW DFT in our DFT code, in neutral cells at the host's own lattice, with a Gaussian smearing of 0.1 eV and no vibrational terms. r²SCAN relaxed the atoms to about 0.025 eV/Å, and ran climbing-image elastic bands to 0.06, at the one k-point (¼, ¼, ¼) and without the program's default test that a top has only one unstable direction. Its energies are single points with a search for lower electronic states, on a shifted 2×2×2 mesh, with a smooth cutoff centred on 510 eV, and are extrapolated to no smearing. PBEsol and RPBE have the same structures, scaled to the host's volume in that functional, with no relaxation or search of their own, so a very low barrier can come out negative. They start from r²SCAN's state, or for a foreign guest from V to Ni afresh, with a moment on it.", "search": "The learned potential PET-MAD-S 1.6 tried 16 random vacancies, each with up to three of its nearest like atoms. 15 stayed open at both ends of a hop with a barrier, and each took its easiest such hop. r²SCAN ran 8 of them for the host's own atom, and these are among those that it confirmed. So they aren't a fair sample of all its sites, and probably favour that atom over a guest. A guest starts from that atom's band. The potential also relaxed three bowed paths for it, and r²SCAN ran the lowest that went another way, if that was about as low. Other neighbours' hops, and the vacancy's way back round the guest, weren't tried.", "definitions": "The substitution energy is that of exchanging a host atom for the guest, with both elements as reservoirs. It and the binding count from any lower state to which the host relaxed once its atom was put back (host_settled_by_eV). A vacancy's formation energy is against its own element too. The binding is positive where the guest makes the vacancy cheaper to form. The barrier is the path's top over its start. The activation over the host's own atom is the guest's barrier, less that atom's on the same hop and less the binding. An element's reference is its crystal, relaxed in each functional: orthorhombic (α) Ga; hexagonal close-packed Ti. A rate is (kT/h) exp(−barrier/kT), with that prefactor assumed, for a guest that is already at the start. It ignores the hop back, and so is no rate of diffusion. Neighbours lie within 0.45 Å of the sum of the two covalent radii. Charges and volumes are Bader's, and are null where the program warned of unstable basins at or beside the guest, and for Be, whose charges proved erratic. Moments are Hirshfeld's, and in a host that is otherwise no magnet a small one on the cell alone may be an artefact. atoms_near lists those within 3.6 Å of the guest, by their x, y and z from it in Å. band is at the one k-point, and gives each image's distance of the guest from its start in Å, and its energy in eV. Of the other bands, an unfinished one was usually stopped as too high, so its top is no saddle, and one to no well ends under 0.05 eV below its top. band's_warnings are the program's own codes. estimated_change_at_a_relaxed_volume_eV comes from the pressures and the bulk modulus, and isn't included in any value.", "lab_check": "This sort of host hasn't been checked. In metallic glasses, changes between guests in the main method's mean activation over the host's own atom missed those in measured activation energies of diffusion by 105% of their size.", "known_errors": "Sites differ, and one guest's barriers in one host scatter by a median 60% of their mean. A missed path leaves a barrier too high. Twice as many bowed paths from another seed moved 48 barriers by a mean of 0.000 eV (0.0% of their mean size). Going from the one k-point to the mesh moved 1309 barriers of voids and vacancies by a mean of 0.05 eV (5% of their mean size), and a 3×3×3 mesh then moved 16 voids' barriers by a mean of 0.02 eV (1% of their mean size). VASP's r²SCAN, on the same structures, differed from 23 barriers by a mean of 0.005 eV (0.5% of their mean size). The test of a top's order left 13 voids' barriers unchanged, 12 of them in metallic glasses. Three more, in trial cells of nitrides, gave no comparison, as the repeat found a lower start. No larger cell was tried.", "the_host": {"cells": "2 periodic cells with no surface, chosen from four or five for a low energy and no strong Bragg peak, though so small a cell can be partly ordered or demixed. Learned potentials quenched them from the melt (PET-MAD-S 1.6 at about 700 and 2000 K/ps), with springs to keep hot anions from pairing. The learned PET-MAD-S 1.6 annealed each briefly and kept whichever of 340 or more local disturbances, swaps of unlike atoms among them, lowered it, and r²SCAN relaxed it to about zero stress. Such a glass can still settle further, and a deposited film can be more porous, less pure or crystalline.", "atoms_in_a_cell": {"N": 60, "Ti": 60}, "in_r²SCAN_without_spin": {"density_g_cm3": 4.77, "one_cell's_rough_bulk_modulus_GPa": 200, "states_at_the_Fermi_level_per_eV_and_atom": 0.4, "mean_Bader_charges_e": {"N": -1.73, "Ti": 1.73}}}, "over_the_hops": {"on_Ti_sites": {"substitution_energy_eV": {"count": 4, "mean": {"r²SCAN": 3.37, "PBEsol": 3.42, "RPBE": 3.23}, "r²SCAN's_range": [3.05, 3.6], "r²SCAN's_standard_error": 0.12, "methods'_agreement_beyond_0.05_eV": {"on_each_member's_sign": {"agree": 4, "disagree": 0}, "on_each_pair's_order": {"agree": 5, "disagree": 0, "too_close_to_tell": 1}}}, "binding_to_the_vacancy_eV": {"count": 4, "mean": {"r²SCAN": 0.18, "PBEsol": 0.19, "RPBE": 0.18}, "r²SCAN's_range": [0.02, 0.36], "r²SCAN's_standard_error": 0.07, "methods'_agreement_beyond_0.05_eV": {"on_each_member's_sign": {"agree": 3, "disagree": 0, "too_close_to_tell": 1}, "on_each_pair's_order": {"agree": 5, "disagree": 0, "too_close_to_tell": 1}}}, "barrier_eV": {"count": 4, "mean": {"r²SCAN": 0.34, "PBEsol": 0.34, "RPBE": 0.28}, "r²SCAN's_range": [0.16, 0.75], "r²SCAN's_standard_error": 0.14, "methods'_agreement_beyond_0.05_eV": {"on_each_member's_sign": {"agree": 3, "disagree": 0, "too_close_to_tell": 1}, "on_each_pair's_order": {"agree": 3, "disagree": 0, "too_close_to_tell": 3}}}, "activation_over_the_host's_own_atom_eV": {"count": 4, "mean": {"r²SCAN": -1.17, "PBEsol": -1.24, "RPBE": -1.05}, "r²SCAN's_range": [-1.47, -1.01], "r²SCAN's_standard_error": 0.1, "methods'_agreement_beyond_0.05_eV": {"on_each_member's_sign": {"agree": 4, "disagree": 0}, "on_each_pair's_order": {"agree": 3, "disagree": 2, "too_close_to_tell": 1}}}}}, "hops": [{"hop": 1, "cell": 1, "between_sites_of": "Ti", "barrier_eV": {"r²SCAN": 0.2, "PBEsol": 0.23, "RPBE": 0.17}, "end_over_start_eV": {"r²SCAN": -0.26, "PBEsol": -0.15, "RPBE": -0.28}, "substitution_energy_eV": {"r²SCAN": 3.6, "PBEsol": 3.58, "RPBE": 3.44}, "binding_to_the_vacancy_eV": {"r²SCAN": 0.36, "PBEsol": 0.42, "RPBE": 0.35}, "activation_over_the_host's_own_atom_eV": {"r²SCAN": -1.11, "PBEsol": -1.14, "RPBE": -0.99}, "barrier_of_the_host's_own_atom_eV": {"r²SCAN": 0.94, "PBEsol": 0.95, "RPBE": 0.81}, "log10_of_the_hop's_rate_per_s": {"100 °C": {"r²SCAN": 10.2, "PBEsol": 9.7, "RPBE": 10.6, "spread": 0.9}, "400 °C": {"r²SCAN": 11.7, "PBEsol": 11.4, "RPBE": 11.9, "spread": 0.5}}, "in_r²SCAN": {"with_no_vacancy": {"distance_from_the_site_Å": 0.2, "neighbours": {"N": {"count": 4, "shortest_Å": 1.95, "mean_Å": 2.03}, "Ti": {"count": 7, "shortest_Å": 2.64, "mean_Å": 2.97}}, "charge_e": 1.59, "volume_Å³": 9.1, "moment_μB": 0.0}, "at_the_start": {"neighbours": {"N": {"count": 4, "shortest_Å": 1.93, "mean_Å": 2.0}, "Ti": {"count": 6, "shortest_Å": 2.67, "mean_Å": 3.03}}, "charge_e": 1.64, "volume_Å³": 9.3, "moment_μB": 0.0}, "at_the_top": {"neighbours": {"N": {"count": 3, "shortest_Å": 1.85, "mean_Å": 1.89}, "Ti": {"count": 5, "shortest_Å": 2.65, "mean_Å": 3.04}}, "charge_e": 1.59, "volume_Å³": 10.3, "moment_μB": 0.0}, "moving_most_across_the_top": "the guest", "at_the_end": {"neighbours": {"N": {"count": 3, "shortest_Å": 1.98, "mean_Å": 1.99}, "Ti": {"count": 5, "shortest_Å": 2.53, "mean_Å": 2.89}}, "charge_e": 0.81, "volume_Å³": 13.4, "moment_μB": 0.0}, "jump_Å": 2.24, "neighbours_left_behind": 7, "other_atoms_that_moved_over_1_Å": [], "band": [[0.0, 0.0], [0.6, 0.18], [0.9, 0.12], [1.4, -0.22], [1.7, -0.13], [2.1, -0.24], [2.2, -0.28]], "moved_with_spin": false, "rise_in_the_cell's_pressure_from_start_to_top_GPa": 0.3, "estimated_change_at_a_relaxed_volume_eV": {"barrier": 0.0}}}, {"hop": 2, "cell": 1, "between_sites_of": "Ti", "barrier_eV": {"r²SCAN": 0.16, "PBEsol": -0.01, "RPBE": 0.18}, "end_over_start_eV": {"r²SCAN": -0.25, "PBEsol": -0.21}, "substitution_energy_eV": {"r²SCAN": 3.38, "PBEsol": 3.48, "RPBE": 3.16}, "binding_to_the_vacancy_eV": {"r²SCAN": 0.22, "PBEsol": 0.18, "RPBE": 0.26}, "activation_over_the_host's_own_atom_eV": {"r²SCAN": -1.11, "PBEsol": -1.34, "RPBE": -0.88}, "barrier_of_the_host's_own_atom_eV": {"r²SCAN": 1.05, "PBEsol": 1.15, "RPBE": 0.8}, "vacancy's_formation_energy_with_no_guest_eV": {"r²SCAN": 2.95, "PBEsol": 3.41, "RPBE": 2.58}, "log10_of_the_hop's_rate_per_s": {"100 °C": {"r²SCAN": 10.7, "PBEsol": 12.9, "RPBE": 10.4, "spread": 2.5}, "400 °C": {"r²SCAN": 12.0, "PBEsol": 13.1, "RPBE": 11.8, "spread": 1.3}}, "in_r²SCAN": {"with_no_vacancy": {"distance_from_the_site_Å": 0.5, "neighbours": {"N": {"count": 3, "shortest_Å": 2.1, "mean_Å": 2.15}, "Ti": {"count": 8, "shortest_Å": 2.71, "mean_Å": 2.94}}, "charge_e": 0.43, "volume_Å³": 15.0, "moment_μB": 0.0}, "at_the_start": {"neighbours": {"N": {"count": 2, "shortest_Å": 2.04, "mean_Å": 2.07}, "Ti": {"count": 7, "shortest_Å": 2.85, "mean_Å": 2.96}}, "charge_e": 0.5, "volume_Å³": 16.1, "moment_μB": 0.0, "atoms_near": "N 0.84 1.30 -1.33; N -0.62 -1.22 -1.59; N 0.31 -1.87 1.50; Ti 2.05 1.73 0.97; Ti -1.02 1.29 2.34; Ti 2.19 -1.74 0.63; N -2.23 1.64 0.81; Ti -0.88 -2.83 -0.14; Ti 2.61 0.35 -1.44; Ti -0.01 0.29 -3.00; N -2.59 -1.52 0.57; Ti -1.61 -1.66 2.21; Ti 0.95 -2.39 -2.14; N 1.12 1.39 2.89; N 3.44 -0.16 0.32; Ti -3.42 0.23 1.03"}, "at_the_top": {"neighbours": {"N": {"count": 3, "shortest_Å": 1.88, "mean_Å": 1.94}, "Ti": {"count": 4, "shortest_Å": 2.94, "mean_Å": 3.03}}, "charge_e": 1.41, "volume_Å³": 11.8, "moment_μB": 0.0, "cell's_moment_μB": 0.6, "atoms_near": "N 1.56 0.91 -0.55; N -1.32 1.09 0.93; N 0.01 -1.54 -1.28; N -1.92 -1.86 0.89; N 0.98 -2.09 1.77; Ti 0.61 -0.21 -2.86; Ti -0.31 0.92 2.82; Ti -2.73 -0.17 1.36; Ti -0.18 -3.12 0.20; N -1.07 1.04 -2.90; Ti 2.72 1.43 1.32; Ti -0.94 -2.07 2.55; Ti 3.29 0.01 -1.07; Ti -2.75 0.57 -2.05"}, "moving_most_across_the_top": "the guest", "at_the_end": {"neighbours": {"N": {"count": 3, "shortest_Å": 1.93, "mean_Å": 2.0}, "Ti": {"count": 5, "shortest_Å": 2.6, "mean_Å": 2.99}}, "charge_e": 1.02, "volume_Å³": 12.9, "moment_μB": 0.0}, "jump_Å": 2.42, "neighbours_left_behind": 7, "other_atoms_that_moved_over_1_Å": [], "band": [[0.0, 0.0], [0.5, 0.09], [0.8], [1.2, 0.19], [1.5, 0.0], [1.8, -0.06], [2.2, -0.02], [2.4, -0.16]], "moved_with_spin": false, "rise_in_the_cell's_pressure_from_start_to_top_GPa": -0.57, "estimated_change_at_a_relaxed_volume_eV": {"barrier": 0.01}}}, {"hop": 3, "cell": 2, "between_sites_of": "Ti", "barrier_eV": {"r²SCAN": 0.75, "PBEsol": 0.87, "RPBE": 0.62}, "end_over_start_eV": {"r²SCAN": 0.46, "PBEsol": 0.46, "RPBE": 0.39}, "substitution_energy_eV": {"r²SCAN": 3.46, "PBEsol": 3.59, "RPBE": 3.34}, "binding_to_the_vacancy_eV": {"r²SCAN": 0.02, "PBEsol": 0.08, "RPBE": 0.05}, "activation_over_the_host's_own_atom_eV": {"r²SCAN": -1.47, "PBEsol": -1.46, "RPBE": -1.35}, "barrier_of_the_host's_own_atom_eV": {"r²SCAN": 2.2, "PBEsol": 2.25, "RPBE": 1.92}, "vacancy's_formation_energy_with_no_guest_eV": {"r²SCAN": 2.98, "PBEsol": 3.53, "RPBE": 2.64}, "log10_of_the_hop's_rate_per_s": {"100 °C": {"r²SCAN": 2.8, "PBEsol": 1.1, "RPBE": 4.5, "spread": 3.4}, "400 °C": {"r²SCAN": 7.5, "PBEsol": 6.6, "RPBE": 8.5, "spread": 1.9}}, "in_r²SCAN": {"with_no_vacancy": {"distance_from_the_site_Å": 0.2, "neighbours": {"N": {"count": 5, "shortest_Å": 1.95, "mean_Å": 2.04}, "Ti": {"count": 6, "shortest_Å": 2.64, "mean_Å": 3.02}}, "charge_e": 1.65, "volume_Å³": 8.7, "moment_μB": 0.0}, "at_the_start": {"neighbours": {"N": {"count": 5, "shortest_Å": 1.96, "mean_Å": 2.05}, "Ti": {"count": 5, "shortest_Å": 3.03, "mean_Å": 3.14}}, "charge_e": 1.72, "volume_Å³": 8.7, "moment_μB": 0.0, "atoms_near": "N 0.93 -1.62 0.59; N -0.33 1.21 1.52; N -1.69 -1.01 0.11; N -0.33 0.31 -2.04; N 1.75 1.31 -0.53; Ti 0.33 2.30 -1.95; Ti 0.19 2.96 0.80; Ti -1.09 -2.86 0.54; N -0.34 -2.53 -1.85; Ti -2.38 -1.31 -1.74; Ti 1.48 -2.71 -0.98; Ti 0.37 -1.15 -3.06; Ti -2.19 1.35 2.06; Ti 2.63 -1.45 1.42; Ti 2.90 1.36 1.10; Ti 0.88 1.28 3.18; N -1.41 3.18 -0.67; Ti 3.23 0.04 -1.59"}, "at_the_top": {"neighbours": {"N": {"count": 3, "shortest_Å": 1.82, "mean_Å": 1.83}, "Ti": {"count": 5, "shortest_Å": 2.83, "mean_Å": 3.03}}, "charge_e": 1.64, "volume_Å³": 10.4, "moment_μB": 0.0, "cell's_moment_μB": 0.6, "atoms_near": "N -0.01 1.74 0.53; N -1.48 -0.71 -0.84; N 1.12 -1.43 -0.27; Ti -0.64 -2.59 -0.96; Ti -1.87 2.12 1.05; N -0.83 -2.10 2.00; N -2.38 0.44 1.81; N 0.71 0.16 2.94; Ti 2.91 -0.93 0.38; Ti 1.30 1.89 2.09; Ti -3.12 -0.24 -0.10; Ti 0.84 3.09 -0.66; N 2.17 1.84 -1.64; N -0.01 0.83 -3.25; N 0.02 -1.99 -2.86; Ti 1.20 -3.12 1.06; Ti -2.03 -0.72 -2.79; Ti 1.99 -2.19 -2.05"}, "moving_most_across_the_top": "the guest", "at_the_end": {"neighbours": {"N": {"count": 5, "shortest_Å": 1.97, "mean_Å": 2.06}, "Ti": {"count": 8, "shortest_Å": 2.85, "mean_Å": 3.05}}, "charge_e": 1.72, "volume_Å³": 8.3, "moment_μB": 0.0, "cell's_moment_μB": 0.5}, "jump_Å": 2.12, "neighbours_left_behind": 6, "other_atoms_that_moved_over_1_Å": [], "band": [[0.0, 0.0], [0.0, 0.17], [0.1, 0.19], [0.2, 0.29], [0.6, 0.61], [1.2, 0.75], [1.8, 0.63], [2.1, 0.46]], "moved_with_spin": false, "rise_in_the_cell's_pressure_from_start_to_top_GPa": 1.32, "estimated_change_at_a_relaxed_volume_eV": {"barrier": -0.02}}}, {"hop": 4, "cell": 2, "between_sites_of": "Ti", "barrier_eV": {"r²SCAN": 0.26, "PBEsol": 0.27, "RPBE": 0.16}, "end_over_start_eV": {"r²SCAN": -0.41, "PBEsol": -0.34, "RPBE": -0.5}, "substitution_energy_eV": {"r²SCAN": 3.05, "PBEsol": 3.05, "RPBE": 3.0}, "binding_to_the_vacancy_eV": {"r²SCAN": 0.11, "PBEsol": 0.1, "RPBE": 0.08}, "activation_over_the_host's_own_atom_eV": {"r²SCAN": -1.01, "PBEsol": -1.04, "RPBE": -0.97}, "barrier_of_the_host's_own_atom_eV": {"r²SCAN": 1.16, "PBEsol": 1.21, "RPBE": 1.05}, "vacancy's_formation_energy_with_no_guest_eV": {"r²SCAN": 2.35, "PBEsol": 2.69, "RPBE": 1.91}, "log10_of_the_hop's_rate_per_s": {"100 °C": {"r²SCAN": 9.4, "PBEsol": 9.2, "RPBE": 10.7, "spread": 1.5}, "400 °C": {"r²SCAN": 11.2, "PBEsol": 11.1, "RPBE": 11.9, "spread": 0.8}}, "in_r²SCAN": {"with_no_vacancy": {"distance_from_the_site_Å": 0.1, "neighbours": {"N": {"count": 4, "shortest_Å": 1.9, "mean_Å": 1.94}, "Ti": {"count": 8, "shortest_Å": 2.72, "mean_Å": 3.04}}, "charge_e": 1.57, "volume_Å³": 9.8, "moment_μB": 0.0}, "at_the_start": {"neighbours": {"N": {"count": 4, "shortest_Å": 1.89, "mean_Å": 1.92}, "Ti": {"count": 7, "shortest_Å": 2.8, "mean_Å": 3.08}}, "charge_e": 1.65, "volume_Å³": 9.7, "moment_μB": 0.0, "cell's_moment_μB": 0.5}, "at_the_top": {"neighbours": {"N": {"count": 3, "shortest_Å": 1.85, "mean_Å": 1.87}, "Ti": {"count": 6, "shortest_Å": 2.86, "mean_Å": 3.12}}, "charge_e": 1.58, "volume_Å³": 10.7, "moment_μB": 0.0, "cell's_moment_μB": 0.9}, "moving_most_across_the_top": "the guest", "at_the_end": {"neighbours": {"N": {"count": 3, "shortest_Å": 1.91, "mean_Å": 2.02}, "Ti": {"count": 7, "shortest_Å": 2.52, "mean_Å": 3.05}}, "charge_e": 0.79, "volume_Å³": 14.3, "moment_μB": 0.0}, "jump_Å": 2.01, "neighbours_left_behind": 8, "other_atoms_that_moved_over_1_Å": [], "band": [[0.0, 0.0], [0.0, 0.04], [0.1, 0.09], [0.1, 0.19], [0.2, 0.26], [0.9, 0.17], [1.2, 0.18], [1.4, 0.12], [1.9, -0.21], [2.0, -0.5]], "other_bands'_tops_eV": ["0.26"], "moved_with_spin": false, "rise_in_the_cell's_pressure_from_start_to_top_GPa": 0.52, "estimated_change_at_a_relaxed_volume_eV": {"barrier": 0.0}}}], "run_times": ["r²SCAN relaxations and elastic bands in our DFT code, for a hop into a vacancy, 4 runs (119 atoms): 20 to 43 s each on one H200.", "searches for lower electronic states, and single points in r²SCAN, PBEsol and RPBE, in our DFT code, 6 runs (119 to 120 atoms): 33 to 145 s each on one H200.", "a search for paths on the learned potential PET-MAD-S 1.6, 4 runs (119 atoms): 579 to 642 s each on 4 vCPUs (AMD EPYC, Intel Xeon).", "r²SCAN relaxations and elastic bands in our DFT code, for a hop into a vacancy, 4 runs (119 atoms): 24 to 42 s each on one H100.", "searches for lower electronic states, and single points in r²SCAN, PBEsol and RPBE, in our DFT code, 8 runs (119 to 120 atoms): 41 to 142 s each on one H100.", "r²SCAN relaxations in our DFT code, of a guest on the host's site, 4 runs (120 atoms): 86 to 319 s each on 8 vCPUs (AMD EPYC, Intel Xeon).", "r²SCAN relaxation of an element's crystal in our DFT code, 2 runs (2 to 4 atoms): 12 to 23 s each on 8 vCPUs (AMD EPYC).", "PBEsol relaxation of an element's crystal in our DFT code, 2 runs (2 to 4 atoms): 8 to 18 s each on 8 vCPUs (AMD EPYC).", "RPBE relaxation of an element's crystal in our DFT code, 2 runs (2 to 4 atoms): 8 to 18 s each on 8 vCPUs (AMD EPYC)."]}